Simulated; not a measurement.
{"formula": "Pd3AgAu4", "space_group": "C2/m", "property": "plasma frequency and Fermi velocity", "method": {"name": "r²SCAN", "program": "The DFT code and BoltzTraP2 26.3.1", "known_error": "In our tests on 28 metals, its plasma frequencies missed the measured ones by 13% in the median and were mostly too high, most of all in the magnets Fe and FeSn, at 1.7 and 2.6 times the measured."}, "notes": ["BoltzTraP2 interpolated the bands from 3542 irreducible k-points. The sums over the Fermi surface are at 300 K, without spin–orbit coupling. The plasma frequency is Drude's, unscreened. All electrons are taken to have one mean free path λ, which isn't calculated. Correlations that make electrons heavier are left out."], "caution": "The crystal's structure or ground state is in some doubt; see the notes after the results.", "structure": {"cell": {"a": 18.664, "b": 2.879, "c": 4.912, "beta": 93.9}, "sites": [["Pd", "2a", 0, 0, 0], ["Pd", "4i", 0.1248, 0, 0.379], ["Ag", "2d", 0, 0.5, 0.5], ["Au", "4i", 0.2504, 0, 0.7489], ["Au", "4i", 0.3781, 0, 0.1203]], "relaxed_in": "r²SCAN", "starting_structure": "a calculated one from the Alexandria database"}, "values": {"plasma_frequency_eV": 5.95, "rms_fermi_velocity_1e5_m_per_s": 8.35, "resistivity_times_mean_free_path_1e-16_ohm_m2": 12.5, "lowest_plasma_frequency_eV": 4.89, "highest_plasma_frequency_eV": 6.55, "resistivity_times_mean_free_path_along_best_axis_1e-16_ohm_m2": 9.41, "resistivity_times_mean_free_path_along_worst_axis_1e-16_ohm_m2": 19.5}, "ground_state": {"method": "r²SCAN", "program": "dft", "energy_above_hull_meV_per_atom": 31, "magnetic_order": "none"}, "notes_on_the_results": {"notes": ["The plasma frequency is 6.55 eV along b, 6.28 at 26° from [10−1] and 4.89 at 35° from [101], with a root mean square of 5.95. On their own k-mesh, these sums have 0.32 states per eV and atom at the Fermi level.", "The resistivity times λ is 9.41 × 10⁻¹⁶ Ω m² along b, 12.3 at 27° from [10−1] and 19.5 at 34° from [101], with a harmonic mean of 12.5.", "The remaining notes are on the crystal's structure and ground state.", "Another structure of this formula, one from OQMD in space group I4/mmm, lies 26 meV per atom below the crystal."]}, "run_times": {"this_property": ["r²SCAN single point with band energies, 11 runs (8 atoms, 360 k-points): from 7 s (bands at 537 k-points) to 46 s (bands at 886 k-points) on 16 vCPUs, summing to 3.7 min.", "BoltzTraP2, band interpolation and Boltzmann transport, 3 runs (8 atoms, 9 bands): from 15 s (468 irreducible k-points) to 19 s (1,074 irreducible k-points) on 4 vCPUs (Intel Xeon), summing to 52 s.", "BoltzTraP2, band interpolation and Boltzmann transport (8 atoms, 9 bands, 3,542 irreducible k-points): 41 s on 32 vCPUs (AMD EPYC).", "Together these used 85 vCPU-minutes."]}}